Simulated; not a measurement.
{"formula": "Rb2LiCmI6", "space_group": "Fm-3m", "property": "relaxed structure and formation energy", "method": {"name": "r²SCAN+rVV10", "program": "dft", "known_error": "On compounds of Pa to Cm in our tests, with or without rVV10, it missed over 50 measured formation enthalpies by 0.07 to 0.08 eV per atom and 147 volumes by 2.2% on average."}, "notes": ["DFT took every step of the relaxation. No distortion of lower symmetry was looked for, except any that an order of spins or orbitals brings, so the crystal may be unstable against one.", "The values with spin–orbit coupling rest on a further run, with no atom moved and the spins started along c. All the others leave it out. With Pa to Cm we haven't tested the coupling's effect on the formation energy against measurement, and it can differ much between functionals and between programs.", "The hull is built from a list of measured and predicted phases of these elements, in the same method. Most of those were relaxed by a learned potential and then loosely by DFT, which in a few left the potential's cell as it was.", "In our tests the cohesive energies of Th to Cm missed by up to 1 eV per atom.", "The density takes Cm's mass number as 247.", "Our list of phases has no other structure of this formula, so none was compared.", "Nearly all the compounds of Cm from which the hull is built are copies of like elements' compounds, so a missing competing phase is likelier than usual.", "Curium has no stable isotope, so this crystal is radioactive.", "Its gap is called direct or indirect in the zone of the magnetic cell, which is twice as large as the crystal's primitive cell and folds its bands.", "The gap of a halide in r²SCAN+rVV10 is typically 25 to 35% too narrow, by our tests.", "With spin–orbit coupling a gap in r²SCAN+rVV10 is usually too narrow, so it needn't be nearer the real one than the gap without.", "r²SCAN+rVV10 can choose the wrong magnetic order, or give one to a crystal that really has none."], "caution": "Some of these results are doubtful; see the notes after them.", "values": {"formation_energy_eV_per_atom": -1.555, "energy_above_hull_meV_per_atom": 51, "cohesive_energy_eV_per_atom": 3.17, "band_gap_eV": 2.77, "gap_is_direct": true, "least_direct_gap_eV": 2.77, "density_g_per_cm3": 4.69, "volume_Å3_per_atom": 42.03, "magnetic_order": "antiferromagnetic", "kind_of_order_is_decided_in_this_method": false, "net_moment_μB_per_formula_unit": 0.0, "formation_energy_with_spin_orbit_eV_per_atom": -1.533, "band_gap_with_spin_orbit_eV": 2.41, "dimensions_of_bonding": 3, "is_polar": false, "nearest_neighbours_Å": {"Li–I": 2.91, "Cm–I": 3.04, "Rb–I": 4.2}, "neighbours": {"Rb": "12 I at 4.20 Å [RbI₁₂ cuboctahedron]", "Li": "6 I at 2.91 Å [LiI₆ octahedron]", "Cm": "6 I at 3.04 Å [CmI₆ octahedron]", "I": "1 Li at 2.91 Å, 1 Cm at 3.04 Å and 4 Rb at 4.20 Å"}, "lowest_mixture_of_other_formulas": [{"formula": "Rb2CmI5", "space_group": "Pnma", "share_of_atoms": 0.8, "formation_energy_eV_per_atom": -1.665, "structure_is_by_analogy": true}, {"formula": "LiI", "space_group": "Fm-3m", "share_of_atoms": 0.2, "formation_energy_eV_per_atom": -1.365, "structure_is_from": "the Materials Project"}], "energy_above_that_mixture_meV_per_atom": 51}, "structure": {"cell": {"a": 11.891}, "sites": [["Rb", "8c", 0.25, 0.25, 0.25], ["Li", "4a", 0, 0, 0], ["Cm", "4b", 0.5, 0.5, 0.5], ["I", "24e", 0.2445, 0, 0]], "relaxed_in": "r²SCAN+rVV10", "before_relaxation": {"source": "a guess, made by putting other elements into another crystal's structure, with its cell estimated from like compounds, by learned potentials and a fit to DFT's volumes", "space_group": "Fm-3m", "cell": {"a": 12.03}, "sites": [["Rb", "8c", 0.25, 0.25, 0.25], ["Li", "4a", 0, 0, 0], ["Cm", "4b", 0.5, 0.5, 0.5], ["I", "24e", 0.2451, 0, 0]]}}, "notes_on_the_results": {"notes": ["Through its 6 I, Li shares corners with 6 Cm. Through its 6 I, Cm shares corners with 6 Li. That count leaves out Rb.", "The formation energy is relative to bcc Rb, bcc Li, antiferromagnetic distorted double hcp Cm and solid I₂.", "The relaxed crystal is itself among the listed phases, one built by analogy with a form of Rb₂LiNdI₆.", "The magnetic order is undecided, since the lowest states are too close to rank with confidence. The spins lie 8.4 Å or more apart and hardly couple, so they would be paramagnetic at all but the lowest temperatures.", "Its band edges weren't searched for again with spin–orbit coupling, so its gap with that may be too wide."]}, "run_times": {"relaxation_and_ground_state": ["r²SCAN+rVV10 single point, 5 runs (spin-polarised): from 42 s (10 atoms, 3×3×3 k-mesh, light settings) to 93 s (20 atoms, 16 k-points, light settings) on 4 vCPUs (Intel Xeon), summing to 5.7 min.", "r²SCAN+rVV10 relaxation (10 atoms, 3×3×3 k-mesh, spin-polarised, 7 steps): 6.2 min on 4 vCPUs (Intel Xeon).", "r²SCAN+rVV10 relaxation, 3 runs (spin-polarised, 2 steps): from 39 s (10 atoms, 128 k-points) to 1.7 min (20 atoms, 64 k-points) on 16 vCPUs (Intel Xeon), summing to 3.1 min.", "r²SCAN+rVV10 single point with band energies, 3 runs (20 atoms, spin-polarised): from 36 s (8 k-points, bands at 7 k-points) to 70 s (64 k-points, bands at 15 k-points) on 16 vCPUs (Intel Xeon), summing to 2.6 min.", "r²SCAN+rVV10+SOC single point with band energies (20 atoms, 8 k-points, bands at 7 k-points): 5.9 min on 16 vCPUs (Intel Xeon).", "Together these used 3.9 vCPU-hours."]}}